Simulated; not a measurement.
{"film": "amorphous In–Zn oxide (In:Zn = 1:5)", "defect": "one H in an oxygen vacancy", "method": "Plane-wave PAW DFT in VASP 6.6.1, with the potentials In_d, Ga_d_GW, Zn, O and H, at 450 eV, in a periodic amorphous cell of about 72 metal atoms, made self-consistent at the one k-point (¼, ¼, ¼). Each run begins with a rough one in PBEsol, which in a charged cell gives a BRMIX warning, as it starts from neutral atoms. Every run is a single point at a structure that r²SCAN relaxed in our DFT code, in a cell that a learned potential had quenched. A defect's structure is a minimum from a search about one site. It needn't be the lowest there, nor its charge the stable one. The cell has one defect for about 100 O, and a uniform background cancels any charge. Its O are matched to the perfect film's by the least movement, which also names any vacant site, and a distance from the defect is from the nearest of that site and its H. r²SCAN and LAK are meta-GGAs, and HSE06 is a screened hybrid. A quadrupole coupling, as NMR sees it, is C_Q = eQV_zz/h, where V_zz is the largest principal value in size of the electric field gradient at the nucleus, with the atoms at rest and no spin. η is that tensor's asymmetry, from 0 to 1, and near 1 the sign of C_Q means little. Q is 2.85783 for ²H, −25.58 for ¹⁷O, 772 for ¹¹⁵In, 107 for ⁷¹Ga and 122 for ⁶⁷Zn, in mb (Pyykkö, Mol. Phys. 116, 1328, 2018), the last good to 8%. The cores are frozen, so their polarisation is left out. The atoms described are any H, any hydroxyl's O, the nearest metal to any H on metal and, where electrons are trapped, the nearby metal or pair of metals whose spheres gain most s electrons in r²SCAN. Beside an H, those must also match the metals that hold the electrons in our DFT code. If that leaves no O or no metal, the most changed one is added, which is that within 4 Å whose 1s level the defect moves most, up or down. In, Ga and Zn count as bonded to O within 2.65, 2.35 and 2.5 Å, and to H within 2.45, 2.2 and 2.25, and H to O within 1.3.", "film's_making": "The film is modelled by 6 cubic, periodic and stoichiometric cells of 150 atoms, with no surface and no hydrogen of their own. A learned potential cooled each from a melt, at 30 K/ps from 1,900 to 700 K, at no pressure. Most compositions were cooled more slowly, but those like this one then tend to crystallise. 2 more of this film's cells were dropped for beginning to crystallise. r²SCAN relaxed the cells to zero pressure, though a cube keeps a shear stress of about 1 GPa, and aged them: it put a vacancy (neutral, and +2) or a proton at each O, or a hydride beside each metal atom, relaxed, undid that and relaxed again, and kept any form that was over 0.04 eV lower with no O–O or metal–metal bond. A wider search can still find lower ones. A sputtered or ALD film isn't made so, and its structure may differ.", "known_errors": "Against PySCF's r²SCAN with all electrons in 11 small molecules, the gradients at In, Ga and Zn were on average 10 to 12% too small with the usual potentials, and 2 to 4% with semicore ones, which free the next s and p shells. With either they were about 4% too small at O, and 3% too large at H. In four cells of amorphous InGaZnO₄, semicore potentials raised In's by 10%, Ga's by 9% and Zn's by 4%. No value here is corrected for that. In five defects' cells with the usual potentials, a cutoff of 600 eV or four k-points moved an element's in r²SCAN by under 1% on average. No larger cell was tried, and no second code has repeated a film.", "lab_check": "Against seven measured couplings of Zn, Ga and O in crystalline oxides and hydroxides, r²SCAN's median miss was 20%, which misses our bar of 15%, LAK's 20% and HSE06's 18%. r²SCAN's were 20 to 26% too small at three Ga, 43% at the one Zn, and up to 17% too large at three O. With semicore potentials, which we tried afterwards, its median miss was 18%. We found none at In or H, or in a film.", "series": "Quadrupole couplings: single H atoms in oxygen vacancies in amorphous In–Zn oxide (In:Zn = 1:5)", "cell": {"name": "cell 5, site 147", "atoms_with_no_defect": "In12 Zn60 O78", "side_Å": 12.18, "film's_density_g/cm³": 5.92}, "charge": "−1", "hydrogen_is": "H on metal", "metals_about_the_vacant_site_in_the_perfect_film": "In2Zn2", "atoms_within_4_Å_of_the_defect_or_described_below,_by_their_numbers_in_this_cell,_xyz_in_Å": "the vacant site: 0.40 0.16 0.08; H 149: 0.00 0.00 0.00; Zn 57: -0.13 0.41 -1.65; In 11: -1.18 -0.63 1.59; In 3: 2.26 -1.23 0.81; Zn 70: 0.22 2.82 0.11; O 77: -2.14 0.20 -1.88; O 91: -1.61 -2.35 0.33; O 112: -0.13 2.35 -1.72; O 105: -2.61 0.76 1.16; O 120: 0.45 -1.55 2.50; O 85: 2.14 2.57 0.53; O 86: 1.27 -0.32 -2.81; O 141: 1.59 -2.63 -0.67; Zn 43: -2.32 -1.66 -1.44; O 123: 3.64 -0.41 -0.76; Zn 39: -3.11 1.31 -0.60; O 146: -0.67 3.23 1.73; Zn 65: 0.88 0.04 3.70; Zn 26: 3.30 0.65 2.28; In 0: 3.61 1.79 -0.72; In 1: -0.13 -3.70 -0.35; Zn 24: 1.05 -2.27 -2.75; O 99: -0.94 -2.60 -2.62; O 143: -1.04 0.63 3.64", "about_this_form": ["A wider search in r²SCAN has since found a lower form at this site and charge.", "In r²SCAN this form's highest filled level lies over the conduction edge or within 0.3 eV of it, so in a larger cell the band may take its electrons.", "Its H is bonded as at charge +1, and metals nearby trap the two further electrons. Except in Ga-rich films with no In, such forms nearly always lie over their site's form at +1 in HSE06, even with the Fermi level at the conduction edge."], "nuclei": [{"nucleus": "²H of atom 149", "is": "an H on metal", "neighbours_(and_how_many_O_each_metal_has)": "Zn at 1.70 Å (3 O), In at 2.08 Å (5 O); nearest O at 2.86 and 2.87 Å", "C_Q_MHz": {"r²SCAN": 0.051, "LAK": 0.053, "HSE06": 0.054}, "η": {"r²SCAN": 0.18, "LAK": 0.19, "HSE06": 0.17}}, {"nucleus": "¹⁷O of atom 146", "is": "the most changed O within 4 Å", "neighbours_(and_how_many_O_each_metal_has)": "Zn at 1.89 Å (4 O), Zn at 1.96 Å (4 O), Zn at 2.07 Å (5 O), In at 2.24 Å (6 O)", "from_the_defect_Å": 3.65, "in_the_perfect_film": "Zn at 2.01 Å (4 O), Zn at 2.03 Å (4 O), Zn at 2.04 Å (4 O), Zn at 2.27 Å (5 O), In at 2.31 Å (6 O)", "moved_from_there_Å": 0.24, "in_the_perfect_film_in_r²SCAN": {"C_Q_MHz": 2.44, "η": 0.79}, "C_Q_MHz": {"r²SCAN": -2.84, "LAK": -2.74, "HSE06": -2.85}, "η": {"r²SCAN": 0.52, "LAK": 0.54, "HSE06": 0.48}}, {"nucleus": "⁶⁷Zn of atom 57", "is": "the nearest metal to an H on metal", "neighbours": "O at 1.94, 1.96 and 2.03 Å; H at 1.70 Å; nearest metal Zn at 3.00 Å", "from_the_defect_Å": 1.7, "in_the_perfect_film": "O at 1.93, 1.97, 2.00 and 2.01 Å; nearest metal Zn at 2.77 Å", "moved_from_there_Å": 0.19, "in_the_perfect_film_in_r²SCAN": {"C_Q_MHz": -14.3, "η": 0.12}, "C_Q_MHz": {"r²SCAN": 12.8, "LAK": 13.1, "HSE06": 13.1}, "η": {"r²SCAN": 0.64, "LAK": 0.65, "HSE06": 0.66}}, {"nucleus": "¹¹⁵In of atom 3", "is": "a metal with a share of the trapped electrons", "neighbours": "O at 2.15, 2.22, 2.25 and 2.49 Å; nearest metal Zn at 2.61 Å", "from_the_defect_Å": 2.44, "in_the_perfect_film": "O at 2.08, 2.12, 2.13, 2.21 and 2.24 Å; nearest metal Zn at 3.15 Å", "moved_from_there_Å": 0.3, "s_electrons_gained_in_r²SCAN": 0.19, "in_the_perfect_film_in_r²SCAN": {"C_Q_MHz": -180, "η": 0.53}, "C_Q_MHz": {"r²SCAN": -325, "LAK": -339, "HSE06": -345}, "η": {"r²SCAN": 0.63, "LAK": 0.59, "HSE06": 0.62}}, {"nucleus": "⁶⁷Zn of atom 26", "is": "a metal with a share of the trapped electrons", "neighbours": "O at 1.97, 2.04 and 2.16 Å; nearest metal In at 2.61 Å", "from_the_defect_Å": 3.68, "in_the_perfect_film": "O at 1.99, 2.00, 2.04 and 2.11 Å; nearest metal Zn at 2.66 Å", "moved_from_there_Å": 1.07, "s_electrons_gained_in_r²SCAN": 0.08, "in_the_perfect_film_in_r²SCAN": {"C_Q_MHz": 34.0, "η": 0.32}, "C_Q_MHz": {"r²SCAN": -12.5, "LAK": 12.3, "HSE06": -12.3}, "η": {"r²SCAN": 0.87, "LAK": 0.98, "HSE06": 0.99}}], "other_atoms_within_4_Å": {"columns": "the atom (and its neighbours), its distance from the defect in Å, C_Q in MHz in the perfect film in r²SCAN, the same here in r²SCAN, LAK and HSE06, and η here in r²SCAN", "rows": ["In 11 (5 O and 1 H, was 6 O) 2.08 -184 -334 -333 -358 0.24", "Zn 70 (4 O) 2.66 -18.9 27.6 28.2 28.3 0.90", "O 77 (Zn4) 2.86 1.95 1.63 1.62 1.67 0.58", "O 91 (In2Zn2) 2.87 2.24 2.60 2.46 2.73 0.20", "O 112 (InZn3) 2.88 1.94 1.86 1.80 1.92 0.63", "O 105 (In2Zn) 2.96 4.36 4.89 4.52 5.15 0.44", "O 120 (In2Zn2) 2.97 4.24 2.16 2.10 2.47 0.24", "O 85 (In2Zn2) 3.01 -2.86 2.15 2.10 -2.27 1.00", "O 86 (Zn4) 3.06 -1.75 -2.30 -2.22 -2.35 0.26", "O 141 (In3Zn) 3.13 2.30 -2.37 -2.22 -2.56 0.99", "Zn 43 (4 O) 3.19 -17.6 -18.1 -18.3 -18.8 0.46", "O 123 (In2Zn2) 3.40 3.75 2.85 2.71 -2.86 0.85", "Zn 39 (4 O) 3.43 16.1 13.9 14.4 14.4 0.29", "Zn 65 (4 O) 3.65 12.3 -14.2 -14.6 -14.9 0.59", "In 0 (5 O) 3.69 335 343 337 359 0.64", "In 1 (5 O, was 4 O) 3.72 -209 -231 -230 -244 0.39", "Zn 24 (5 O, was 4 O) 3.72 11.8 10.5 10.8 10.7 0.40", "O 99 (InZn4, was Zn4) 3.81 2.63 2.81 2.68 2.92 0.24", "O 143 (In2Zn3) 3.84 1.08 1.55 1.50 1.61 0.76"]}, "run_times": ["r²SCAN ground state, with core levels and field gradients, in VASP, 2 runs (150 atoms): 340 to 380 s each on 16 vCPUs (Intel Xeon).", "LAK ground state, with core levels and field gradients, in VASP (150 atoms): 424 s on 16 vCPUs (Intel Xeon).", "HSE06 ground state, with core levels and field gradients, in VASP (150 atoms): 1,758 s on 16 vCPUs (Intel Xeon)."]}